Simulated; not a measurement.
{"series": "Pt(cyclo[C(CH2)CHCHCHCH])* → Pt* + cyclo[C(CH2)CHCHCHCH]*, on the clean faces of conductors", "what_changes": "the face", "about": "These values are gathered from the members' own records, and the series may have further members that aren't given here. A pair of members is compared in the methods that have both. The methods disagree on it if two put it in opposite orders, each by more than any stated margin, and it's otherwise too close to tell if one is within that margin. Signs are counted likewise. A percentage is null where the mean size is within the margin. Agreement between methods doesn't show that they're right.", "quantities": [{"quantity": "the reaction's energy, in eV", "methods_and_checks": ["Plane-wave PAW DFT. rev-vdW-DF2 made the structures and vibrations, from starts that learned potentials proposed, and r²SCAN+rVV10, optB88-vdW and RPBE are single points on those structures. optB88-vdW is close kin to rev-vdW-DF2, so their agreement shows little, and RPBE has no dispersion, so it binds large fragments too weakly. A star marks what is adsorbed. Each fragment is alone in its cell on a clean face, where a film that grows is crowded and rough. Energies are electronic, with no zero-point energy unless they say so. Against 9 binding energies of H, O and small molecules on Ru, Rh and Ir, derived from measurements, the mean absolute error was 0.33 eV (29% of the mean size) in rev-vdW-DF2, 0.49 (43%) in r²SCAN+rVV10, 0.33 (29%) in optB88-vdW and 0.29 (25%) in RPBE. In rev-vdW-DF2, all of them were too strong. RPBE's error is mostly that of NH₃ and two alkanes, which it binds too weakly or not at all. In rev-vdW-DF2, 7 differences between them of over 0.2 eV (0.61 on average) were 25% off, and 100% had the right sign. So rev-vdW-DF2 missed our pass mark (0.2 eV and 25%, with differences under 50% off and 85% right in sign). Trends between faces are barely tested. No measured case had a halogen, a precursor or a large ligand, or was on Mo or a compound. In all 26 whole reactions that were checked against tabulated enthalpies (of metal halides, carbonyls and RuO₄), all four methods put the way from the gaseous precursor to the film too far uphill, by a mean 1.6 to 1.9 eV a molecule (47% to 57% of the mean size). Their spread doesn't show this error, and how it's shared among the steps is unknown."], "members": [{"member": "Pt(111)", "note": "Pt(cyclo[C(CH2)CHCHCHCH])* has a ring that lies on the slab, and holds its Pt by only one carbon, so it's well on the way to splitting.", "rev-vdW-DF2": -0.1, "r²SCAN+rVV10": -0.19, "optB88-vdW": -0.07, "RPBE": 0.01}, {"member": "PtSi(011)", "rev-vdW-DF2": 0.49, "r²SCAN+rVV10": 0.54, "optB88-vdW": 0.44, "RPBE": 0.5}], "agreement": {"margin": 0.05, "all methods but RPBE": {"on_each_member's_sign": {"agree": 2, "disagree": 0}, "on_each_pair's_order": {"agree": 1, "disagree": 0}}, "all methods": {"on_each_member's_sign": {"agree": 1, "disagree": 0, "too_close_to_tell": 1}, "on_each_pair's_order": {"agree": 1, "disagree": 0}}, "r²SCAN+rVV10 against rev-vdW-DF2": {"on_each_member's_sign": {"agree": 2, "disagree": 0}, "on_each_pair's_order": {"agree": 1, "disagree": 0}, "mean_difference": -0.02, "mean_absolute_difference_as_percent_of_the_mean_size": 23.7, "mean_absolute_difference_in_changes_between_members_as_percent_of_their_mean_size": 23.7}, "optB88-vdW against rev-vdW-DF2": {"on_each_member's_sign": {"agree": 2, "disagree": 0}, "on_each_pair's_order": {"agree": 1, "disagree": 0}, "mean_difference": -0.01, "mean_absolute_difference_as_percent_of_the_mean_size": 13.6, "mean_absolute_difference_in_changes_between_members_as_percent_of_their_mean_size": 13.6}, "RPBE against rev-vdW-DF2": {"on_each_member's_sign": {"agree": 1, "disagree": 0, "too_close_to_tell": 1}, "on_each_pair's_order": {"agree": 1, "disagree": 0}, "mean_difference": 0.06, "mean_absolute_difference_as_percent_of_the_mean_size": 20.3, "mean_absolute_difference_in_changes_between_members_as_percent_of_their_mean_size": 16.9}}}, {"quantity": "the barrier, as the rise from the reactants to the highest of them, the top and the products, in eV", "methods_and_checks": ["Plane-wave PAW DFT. rev-vdW-DF2 made the structures and vibrations, from starts that learned potentials proposed, and r²SCAN+rVV10, optB88-vdW and RPBE are single points on those structures. optB88-vdW is close kin to rev-vdW-DF2, so their agreement shows little, and RPBE has no dispersion, so it binds large fragments too weakly. A star marks what is adsorbed. Each fragment is alone in its cell on a clean face, where a film that grows is crowded and rough. Energies are electronic, with no zero-point energy unless they say so. Against 15 barriers of small molecules on Ru, Rh, Ir and NiAl, derived from measurements (three are those of functionals that match molecular beams, one of them RPBE), the mean absolute error was 0.41 eV (46% of the mean size) in rev-vdW-DF2, 0.50 (55%) in r²SCAN+rVV10, 0.35 (39%) in optB88-vdW and 0.16 (18%) in RPBE. On average rev-vdW-DF2 put the 7 from the gas 0.56 eV (77%) too low, the 5 splittings on the surface 0.29 eV (31%) too low and the 3 recombinations 0.28 eV (22%) too high. In rev-vdW-DF2, 29 differences between them of over 0.2 eV (0.87 on average) were 58% off, and 86% had the right sign. So rev-vdW-DF2 missed our pass mark (0.2 eV and 25%, with differences under 50% off and 85% right in sign). RPBE met it. Trends between faces are barely tested. No measured case had a halogen, a precursor or a large ligand, or was on Mo or a silicide. In all 26 whole reactions that were checked against tabulated enthalpies (of metal halides, carbonyls and RuO₄), all four methods put the way from the gaseous precursor to the film too far uphill, by a mean 1.6 to 1.9 eV a molecule (47% to 57% of the mean size). Their spread doesn't show this error, and how it's shared among the steps is unknown."], "members": [{"member": "Pt(111)", "note": "Pt(cyclo[C(CH2)CHCHCHCH])* has a ring that lies on the slab, and holds its Pt by only one carbon, so it's well on the way to splitting.", "rev-vdW-DF2": 0.4, "r²SCAN+rVV10": 0.4, "optB88-vdW": 0.43, "RPBE": 0.57}, {"member": "PtSi(011)", "note": "On a rigid slab the saddle has no imaginary mode, so its lowest one is left out of the rates.", "rev-vdW-DF2": 0.62, "r²SCAN+rVV10": 0.62, "optB88-vdW": 0.5, "RPBE": 0.5}], "agreement": {"margin": 0.05, "all methods but RPBE": {"on_each_member's_sign": {"agree": 2, "disagree": 0}, "on_each_pair's_order": {"agree": 1, "disagree": 0}}, "all methods": {"on_each_member's_sign": {"agree": 2, "disagree": 0}, "on_each_pair's_order": {"agree": 0, "disagree": 1}}, "r²SCAN+rVV10 against rev-vdW-DF2": {"on_each_member's_sign": {"agree": 2, "disagree": 0}, "on_each_pair's_order": {"agree": 1, "disagree": 0}, "mean_difference": 0.0, "mean_absolute_difference_as_percent_of_the_mean_size": 0.0, "mean_absolute_difference_in_changes_between_members_as_percent_of_their_mean_size": 0.0}, "optB88-vdW against rev-vdW-DF2": {"on_each_member's_sign": {"agree": 2, "disagree": 0}, "on_each_pair's_order": {"agree": 1, "disagree": 0}, "mean_difference": -0.045, "mean_absolute_difference_as_percent_of_the_mean_size": 14.7, "mean_absolute_difference_in_changes_between_members_as_percent_of_their_mean_size": 68.2}, "RPBE against rev-vdW-DF2": {"on_each_member's_sign": {"agree": 2, "disagree": 0}, "on_each_pair's_order": {"agree": 0, "disagree": 1}, "mean_difference": 0.025, "mean_absolute_difference_as_percent_of_the_mean_size": 28.4, "mean_absolute_difference_in_changes_between_members_as_percent_of_their_mean_size": 131.8}}}]}